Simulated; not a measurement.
{"formula": "Y2ZnSe4", "space_group": "Fd-3m", "property": "point defect", "of": {"defect": "Y vacancy"}, "method": {"name": "HSE06 supercell at one k-point, with the atoms held where r²SCAN+rVV10 left them after a search in PBEsol, and corrected for its size", "program": "VASP 6.6.1, with our DFT code for the band gap and the permittivities, and pydefect 0.10.1 for the correction", "known_error": "This sort of defect wasn't checked systematically, but donors' levels deeper than 0.1 eV were 0.3 eV from measured ones on average, and anion vacancies' 0.5 eV; it binds localised holes less deeply than our study in r²SCAN, by up to 2 eV in the widest gaps."}, "notes": ["Charges from +3 to −3 were calculated, in a supercell of 56 atoms whose images lie 11.4 Å apart. There, at one mean-value k-point, away from Γ, VASP relaxed 43 defect structures with PBEsol, and then, with r²SCAN+rVV10, the best at each charge that the defect held. A relaxation stops, often at its first step in the second functional, once it is predicted to gain under 4 meV more in the first or 8 meV in the second, and that gain is counted. One that runs out of steps may have up to 50 meV left. The size correction (after Kumagai and Oba) uses a static permittivity of 14.6.", "The remaining notes are on the crystal's structure and ground state.", "A real form can lie above another if it is made at high pressure or temperature. DFT can also misrank two forms, as r²SCAN puts rutile above anatase, and hcp Co above bcc."], "caution": "Some of these results are doubtful; see the notes after them.", "values": {"host_band_gap_eV": 1.06, "stable_charges": null, "transition_levels": [{"charges": "+3/+1", "above_valence_band_eV": 0.27, "below_conduction_band_eV": 0.79}, {"charges": "+1/-3", "above_valence_band_eV": null, "below_conduction_band_eV": null}]}, "structure": {"origin_choice": 2, "cell": {"a": 11.412}, "sites": [["Y", "16c", 0, 0, 0], ["Zn", "8b", 0.375, 0.375, 0.375], ["Se", "32e", 0.2492, 0.2492, 0.2492]], "relaxed_in": "r²SCAN+rVV10", "starting_structure": "a calculated one from the Materials Project"}, "ground_state": {"method": "r²SCAN+rVV10", "program": "our DFT code", "energy_above_hull_meV_per_atom": 47, "magnetic_order": "none"}, "notes_on_the_results": {"notes": ["VASP then ran HSE06 on eight of the defect's structures and on the perfect cell, with the atoms held. Those are the states that were stable in r²SCAN or might become so, and the hybrid hasn't tested any other charge. The valence-band top is the perfect cell's highest level, moved by r²SCAN's step from its k-point to the true top, and the gap of 1.1 eV is HSE06's by our DFT code.", "A hybrid can put a charge's structures and spins in another order than r²SCAN+rVV10 does, and tends to favour bonds between anions. So any other one that r²SCAN+rVV10 had relaxed was to be repeated too, if by r²SCAN+rVV10's differences of energy it would come within 0.2 eV of being stable in HSE06, or within 0.8 eV where it has more such bonds than r²SCAN+rVV10's choice. That added two runs, at a charge of +1. For the charge of +1, a state with one fewer such bond lies 0.03 eV below the first one that HSE06 ran, and takes its place. r²SCAN+rVV10 had put it about as low as its own choice.", "The level (+3/+1) lies 0.27 eV above the valence-band top and 0.79 eV below the conduction-band bottom. It takes more than one electron at once, but there the charge +2 lies 0.06 eV higher, so near that a negative U isn't shown.", "At a charge of −3, its 6 nearest Se (at first 2.84 Å away) move by under 0.05 Å on average. At a charge of +1, one Se atom nearby moves 2.4 Å, into the empty site, and then has 2 Se at 2.45 to 2.49 Å. At a charge of +3, one Se atom nearby moves 3.2 Å, into the empty site, and then has 5 Se at 2.39 to 2.81 Å.", "At a charge of −1 or above, the vacancy's holes can bond the anions around it in many ways. So further starting structures brought those anions together, or moved one towards the empty site. The most promising new structures, if any, were also relaxed in r²SCAN+rVV10, and count where it finds them clearly lower. A still lower one isn't ruled out. That near the valence-band top, and at so high a charge, (+3/+1) may not lie in the gap at all, given the error of the correction for the cell's size.", "At a charge of +3 it has in effect become Se on Y's site beside a vacancy of Se. No barrier to that change was calculated, so a plain vacancy may persist, with other levels. Only the nearest neighbours are listed, so longer bonds may be left out.", "The study in r²SCAN has these doubts, which the hybrid hasn't tested. With the Fermi level at the conduction-band bottom, Zn on Y's site and a distant vacancy of Zn together may cost less, so there this vacancy may turn into such a pair.", "Separate calculations, on this crystal or similar ones, suggest that, at a charge of −2, the vacancy may have a lower structure than this search found, in which an atom of another element has left its own site for the empty one. So the values that this is estimated to change most aren't given, and others may be off by some tenths of an eV. The other values and notes are for the structures that were found, which may persist behind a barrier that wasn't calculated.", "The remaining notes are on the crystal's structure and ground state.", "Another structure of this formula, one built by analogy with a form of Y₂ZnS₄, in space group Pnma, lies 24 meV per atom below the crystal.", "At its size, the gap in r²SCAN+rVV10 is typically 20 to 40% too narrow, by our tests, and can be under half the real one."]}, "run_times": {"this_property": ["Our DFT code, r²SCAN single point, 2 runs (14 atoms): 7 s (3×3×3 k-mesh) and 12 s (5×5×5 k-mesh) on 4 vCPUs (AMD EPYC).", "Our DFT code, r²SCAN single point with band energies, 2 runs (14 atoms, 4×4×4 k-mesh): 11 s (bands at 2 k-points) and 21 s (bands at 32 k-points) on 4 vCPUs (AMD EPYC).", "Our DFT code, HSE06 single point (14 atoms, 4×4×4 k-mesh): 40 s on 16 vCPUs (Intel Xeon).", "Our DFT code, r²SCAN single point with band energies (14 atoms, 4×4×4 k-mesh, bands at 4 k-points): 13 s on 4 vCPUs (Intel Xeon).", "Our DFT code, r²SCAN DFPT Γ-point phonons, permittivity and Born charges with their ground state (14 atoms, 5×5×5 k-mesh, 7×7×7 k-mesh for the density and further k-points of its own for the field's response): 74 s on 16 vCPUs (AMD EPYC).", "pydefect, finite-size charge corrections, 66 runs: 2 to 6 s each on 4 vCPUs, summing to 2.7 min.", "Its runs, timed or not, include those on the perfect crystal, and the semilocal search for the defect's structures."]}}